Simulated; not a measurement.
{"formula": "Mn3O4", "space_group": "I4_1/amd", "property": "the electronic and static permittivities, Born charges and optical vibrations at Γ", "method": {"name": "the dielectric response, starting from the crystal as relaxed in r²SCAN+D3", "program": "our DFT code", "run_in": "PBEsol+U", "as_run": ["Perturbation theory here doesn't take r²SCAN+D3 with spin, so the crystal was relaxed again in PBEsol+U, with a U of 3.9 eV on Mn. Its cell is then 2.9% larger, and its gap on the k-mesh is 1.34 eV."], "in_general": "Perturbation theory gives the electronic permittivity and Born charges, without dispersion corrections. Where it can't take the ground state's functional, the crystal is relaxed in another. Harmonic vibrations give the ions' part. Against measurements, r²SCAN's electronic permittivity was typically 5% off (HSE06's 2%), at worst 31% high or 66% low, and the top frequency 3%. Across 120 crystals, r²SCAN's static permittivity was typically 4% off below 20, and 21% above. Our DFT code gives the electrons' response and force constants. A repeat uses VASP. Our own scripts take slopes where VASP gives only forces or Berry phases, impose symmetry and sum rules, find the modes, and apply Gonze and Lee's formulas.", "caveats": ["In our tests on other crystals, without a U, PBEsol's electronic permittivity was typically 10% above measurement, and more at narrow gaps."]}, "notes": ["Our DFT code calculated the response to a field and the vibrations at Γ by perturbation theory in PBEsol+U, for the relaxed crystal, in its magnetic order and averaged over that order's domains."], "caution": "Some of these results are doubtful; see the notes after them.", "values": {"electronic_permittivity": 5.7, "static_permittivity": 11.7, "refractive_index": 2.387, "birefringence": 0.309, "lowest_optical_vibration_at_Γ_in_cm⁻¹": 121, "highest_vibration_at_Γ_without_the_longitudinal_shift_in_cm⁻¹": 625, "highest_vibration_at_Γ_with_the_longitudinal_shift_in_cm⁻¹": 672}, "structure": {"origin_choice": 2, "cell": {"a": 5.733, "c": 9.385}, "sites": [["Mn", "4a", 0, 0.75, 0.125], ["Mn", "8d", 0, 0, 0.5], ["O", "16h", 0, 0.0264, 0.2573]], "relaxed_in": "r²SCAN+D3", "starting_structure": "a measured one from the Crystallography Open Database"}, "notes_on_the_results": {"notes": ["Perturbation theory here doesn't take r²SCAN+D3 with spin, so the crystal was relaxed again in PBEsol+U, with a U of 3.9 eV on Mn. Its cell is then 2.9% larger, and its gap on the k-mesh is 1.34 eV. In our tests on other crystals, without a U, PBEsol's electronic permittivity was typically 10% above measurement, and more at narrow gaps.", "Electronic permittivity ε∞, with the ions held: 6.18 in the plane of a and b and 4.74 along c, with a mean of 5.70. Well below the gap and above the vibrations, the mean gives a refractive index of 2.387, and the birefringence is 0.309, with the lower index for a field along c.", "Born charges in e, as means over directions: Mn1 +2.34, Mn2 +2.89 (principal values +1.96, +2.20 and +4.51), O −2.03 (principal values −2.46, −2.02 and −1.61).", "Static permittivity, with the ions free and the cell held: 11.6 in the plane of a and b and 11.9 along c, with a mean of 11.7. Of the 5.99 that the ions add to the mean, 2.14 comes from the vibration at 489 cm⁻¹ (kinetic energy 66% O and 34% Mn), 1.97 from that at 281 cm⁻¹ (71% O and 29% Mn) and 0.51 from that at 237 cm⁻¹ (54% Mn and 46% O). The lowest vibration that adds 0.1 or more is at 121 cm⁻¹ (80% Mn and 20% O), and adds 0.11. The polar vibrations' mean frequency, weighted by what each adds and taken over inverse squares, is 297 cm⁻¹.", "Optical vibrations at Γ, without the longitudinal shift, run from 121 to 625 cm⁻¹, and number 39. The lowest one's kinetic energy is 80% Mn and 20% O, and the highest one's 100% O. With the field that a long polar wave brings, the highest frequency in any direction is 672 cm⁻¹, and that vibration's kinetic energy is 71% O and 29% Mn."], "on_the_method": {"caveats": ["D3's coefficients change steeply with this crystal's size, which may have given it a false cell, energy, modulus or magnetic order."]}}, "run_times": {"this_calculation": ["Our DFT code, PBEsol+U single point, 4 runs (14 atoms, spin-polarised): from 7 s (32 k-points, light settings) to 17 s (4×4×4 k-mesh) on 4 vCPUs (AMD EPYC), summing to 48 s.", "Our DFT code, PBEsol+U single point (14 atoms, 245 k-points, spin-polarised): 14 s on 16 vCPUs (AMD EPYC).", "Our DFT code, PBEsol+U search for the lowest filling of the orbitals, 2 runs (14 atoms, 16 k-points, spin-polarised, light settings): 4 to 6 s each on 4 vCPUs (AMD EPYC).", "Our DFT code, PBEsol+U relaxation (14 atoms, 4×4×4 k-mesh, spin-polarised, 7 steps): 33 s on 16 vCPUs (AMD EPYC).", "Our DFT code, PBEsol+U single point with band energies, 3 runs (14 atoms, 245 k-points, spin-polarised): from 26 s (bands at 137 k-points) to 29 s (bands at 90 k-points) on 16 vCPUs (AMD EPYC), summing to 83 s.", "Our DFT code, PBEsol+U DFPT Γ-point phonons, permittivity and Born charges with their ground state (14 atoms, 144 k-points, 288-point k-mesh for the field's response in a reduced basis, spin-polarised): 22 min on 16 vCPUs (AMD EPYC).", "Together these used 6.5 vCPU-hours."]}}